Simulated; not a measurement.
{"step": "cyclo[CH(CH2CH3)CH2CH2CH2CH2]* → cyclo[C(CH2CH3)CH2CH2CH2CH2]* + H*", "face": "IrSi(011)", "about": "Part of a network of reactions for the thermal atomic layer deposition of IrSi on itself. The slab was cut from the crystal at rev-vdW-DF2's lattice (a = 5.556, b = 3.295, c = 6.265 Å), and is 7.4 Å thick, with its lowest 50% of atoms held and Si outermost. In rev-vdW-DF2 it had the lowest surface energy, by only 1 to 3%, of 38 endings of 9 low-index faces that aren't polar, each in its smallest cell, at chemical potentials midway between those of the film's equilibria with its two neighbouring solids. In rev-vdW-DF2's tests of this slab with Cl, CO and an adatom, a finer k-mesh than the energies' moved an energy of adsorption by up to 0.03 eV (1.6%), and more held layers by 0.07 eV (4.1%), where the percentages are of those energies' mean size.", "method": "Plane-wave PAW DFT in our DFT code. rev-vdW-DF2 made the structures and vibrations, from starts that learned potentials proposed, and r²SCAN+rVV10, optB88-vdW and RPBE are single points on those structures. optB88-vdW is close kin to rev-vdW-DF2, so their agreement shows little, and RPBE has no dispersion, so it binds large fragments too weakly. A star marks what is adsorbed. Each fragment is alone in its cell on a clean face, where a film that grows is crowded and rough. Energies are electronic, with no zero-point energy unless they say so. The slab is Ir48Si48, with its lowest 48 atoms held, in a cell of 1.57 nm² by 25 Å, with a dipole correction. Its k-mesh is 2×2 shifted for structures and 2×2 shifted for energies, which are extrapolated from a Gaussian smearing of 0.2 eV. Each energy had a search for lower electronic states. rev-vdW-DF2's also tested for a magnet, and the other methods have spin only where it found one. Wavenumbers are with the slab held still, so by the reduced mass the stretch of a bond to one of its atoms is too low, by up to about half where that atom is much the lighter. Reactants and products are each at their lowest found, and apart, from runs that aren't among those timed here. Free molecules and solids were relaxed in rev-vdW-DF2 too, in cells and meshes of their own, and each method has one cutoff for them and the slab. Atoms count as bonded within 1.22 times the sum of their covalent radii plus 0.1 Å, and hollows of different stacking aren't told apart.", "search": "The learned potential PET-MAD began 18 scans and 40 guesses with the bonds half made, and refined the lowest, which it also tried at 24 other places. Another learned potential climbed from 32 copies of the lowest tops. DFT tried 4 of the lowest paths, and a lower one may exist. Moves between sites and conformers are taken to be faster than the step. One calculator jumped between all these structures, which is the likely cause of any warning on its trajectory's energy.", "known_errors": ["Against 15 barriers of small molecules on Ru, Rh, Ir and NiAl, derived from measurements (three are those of functionals that match molecular beams, one of them RPBE), the mean absolute error was 0.41 eV (46% of the mean size) in rev-vdW-DF2, 0.50 (55%) in r²SCAN+rVV10, 0.35 (39%) in optB88-vdW and 0.16 (18%) in RPBE. On average rev-vdW-DF2 put the 7 from the gas 0.56 eV (77%) too low, the 5 splittings on the surface 0.29 eV (31%) too low and the 3 recombinations 0.28 eV (22%) too high. In rev-vdW-DF2, 29 differences between them of over 0.2 eV (0.87 on average) were 58% off, and 86% had the right sign. So rev-vdW-DF2 missed our pass mark (0.2 eV and 25%, with differences under 50% off and 85% right in sign). RPBE met it. Trends between faces are barely tested. No measured case had a halogen, a precursor or a large ligand, or was on Mo or a silicide.", "A random 162 steps were searched again on PET-MAD alone, about three times as hard and from another seed. In rev-vdW-DF2 its top was over 0.1 eV lower (about 14% of a typical barrier) in 24, and that much higher in 11. Only 10 of the lower ones were converged saddles that lead to the products, and those were at most 0.5 eV lower.", "As a test of the program alone, VASP made r²SCAN+rVV10 single points on the same structures for 1099 steps of smaller fragments without spin. Its barriers differed from our DFT code's by a mean 0.004 eV (0.6% of their mean size), and by at most 0.03."], "outcome": "The top is a saddle that was converged on DFT's forces, with a negative curvature along its mode. DFT relaxations from its two sides gave the structures before and after it. Those could stop at 0.05 eV/Å, so either may be a shelf and no true minimum.", "top_above_the_reactants_eV": {"rev-vdW-DF2": 1.18, "r²SCAN+rVV10": 1.08, "optB88-vdW": 1.32, "RPBE": 1.55, "range": "0.47 eV, 37% of their mean size (0.24 eV without RPBE)"}, "top_above_the_free_molecule_eV": {"rev-vdW-DF2": 0.5, "r²SCAN+rVV10": 0.32, "optB88-vdW": 0.52, "RPBE": 1.93, "range": "1.61 eV, 197% of their mean size (0.20 eV without RPBE)", "signs": "agree"}, "reaction_energy_eV": {"rev-vdW-DF2": -0.37, "r²SCAN+rVV10": -0.6, "optB88-vdW": -0.23, "RPBE": 0.04, "range": "0.64 eV, 206% of their mean size (0.37 eV without RPBE)", "signs": "differ, but only by RPBE's"}, "rates": {"about": "By transition-state theory, at kT/h over the highest in free energy of the top and the two sides, with no tunnelling, diffusion or count of equivalent paths. Where two fragments meet, a constant is per site, and is to be multiplied by both coverages. The adsorbate's atoms vibrate harmonically on a rigid slab, with imaginary modes and those under 50 cm⁻¹ raised to that, which understates the entropy of what is loosely bound.", "°C": [200, 300, 400], "forward": {"rev-vdW-DF2_zero_point_change_to_the_top_eV": -0.15, "rev-vdW-DF2_prefactor_over_the_top_at_300_°C_per_s": "8.6e+11", "log10_rate_constant_per_s": {"rev-vdW-DF2": [0.9, 2.9, 4.3], "r²SCAN+rVV10": [1.9, 3.7, 5.0], "optB88-vdW": [-0.6, 1.6, 3.2], "RPBE": [-3.0, -0.4, 1.5], "range": [4.9, 4.1, 3.5], "range_without_RPBE": [2.5, 2.1, 1.8]}}, "backward": {"rev-vdW-DF2_zero_point_change_to_the_top_eV": -0.03, "rev-vdW-DF2_prefactor_over_the_top_at_300_°C_per_s": "1.2e+13", "log10_rate_constant_per_s": {"rev-vdW-DF2": [-3.1, -0.2, 1.8], "r²SCAN+rVV10": [-4.6, -1.5, 0.7], "optB88-vdW": [-3.2, -0.3, 1.7], "RPBE": [-2.6, 0.1, 2.1], "range": [2.0, 1.6, 1.4], "range_without_RPBE": [1.5, 1.3, 1.1]}}, "from_the_gas": {"about": "Of an ideal gas that is trapped at every collision, and then either leaves or takes this step, on 15 sites a nm².", "collisions_per_site_and_s_at_10_Pa": [8100.0, 7400.0, 6800.0], "log10_chance_per_collision": {"rev-vdW-DF2": [-9.1, -8.3, -7.7], "r²SCAN+rVV10": [-7.2, -6.7, -6.3], "optB88-vdW": [-9.3, -8.5, -7.8], "RPBE": [-24.3, -20.8, -18.3], "range": [17.1, 14.1, 12.0], "range_without_RPBE": [2.1, 1.8, 1.5]}}}, "in_rev-vdW-DF2": {"apart": {"cyclo[CH(CH2CH3)CH2CH2CH2CH2]*": "no bond to the slab", "cyclo[C(CH2CH3)CH2CH2CH2CH2]*": "C to 1 Si", "H*": "H to 1 Ir"}, "along_the_path": {"before": {"eV_against_the_top_on_the_structures_mesh": -1.13, "parting_C8–H9_Å": 1.14, "bonded": "no bond to the slab"}, "top": {"eV_against_the_top_on_the_structures_mesh": 0.0, "parting_C8–H9_Å": 1.53, "bonded": "C to 1 Si; H to 1 Si"}, "after": {"eV_against_the_top_on_the_structures_mesh": -1.51, "parting_C8–H9_Å": 2.98, "bonded": "C to 1 Si; H to 1 Ir"}}, "at_the_top": {"bonds_to_the_slab_Å": {"C8–Si(s)": [2.32], "H9–Si(s)": [1.67]}, "own_bonds_Å": {"C1–C5": 1.53, "C5–C8": 1.54, "C8–C10": 1.53, "C10–C13": 1.53, "C13–C16": 1.55, "C8–C19": 1.54, "C16–C19": 1.54}, "bader_charge_e": -0.28, "bader_charges_e": {"C1": 0.01, "C5": 0.04, "C8": -0.23, "C10": 0.03, "C13": 0.02, "C16": 0.03, "C19": 0.03}, "work_function_eV": {"clean": 4.95, "with_it": 4.42}, "largest_move_of_a_slab_atom_Å": 0.11, "wavenumbers_cm-1": "1268i 44 60 66 108 135 138 151 185 222 231 276 396 401 545 619 715 755 781 805 862 881 918 929 946 1011 1025 1035 1047 1079 1119 1142 1168 1183 1214 1238 1257 1262 1286 1295 1311 1360 1404 1410 1416 1425 1430 1436 1443 1625 2766 2866 2882 2895 2902 2928 2930 2939 2947 2978 2979 2995 3013", "structure_Å": "C1 0.00 0.00 2.78; H2 0.28 -1.00 3.15; H3 0.53 0.75 3.38; H4 0.38 0.07 1.74; C5 -1.51 0.18 2.84; H6 -1.84 0.13 3.90; H7 -2.02 -0.66 2.34; C8 -2.07 1.53 2.33; H9 -1.97 2.31 1.03; C10 -3.55 1.77 2.68; H11 -3.73 1.35 3.68; H12 -4.24 1.26 1.98; C13 -3.73 3.29 2.68; H14 -4.52 3.62 3.38; H15 -4.06 3.62 1.67; C16 -2.34 3.90 2.99; H17 -2.33 4.41 3.97; H18 -2.07 4.65 2.23; C19 -1.34 2.73 2.98; H20 -1.07 2.43 4.00; H21 -0.39 2.98 2.47; Si(s) -1.92 0.93 0.10"}}, "notes": ["In RPBE the reactant lies above the free molecule at this structure, so that method's rates here mean little.", "No barrier was sought between the gas and its adsorbed state."], "run_times": ["a search for a fragment's poses with the learned potential PET-MAD (117 atoms): 1,143 s on 16 vCPUs (Intel Xeon).", "a search for a step's saddles with the learned potential PET-MAD (117 atoms): 1,334 s on 16 vCPUs (Intel Xeon).", "rev-vdW-DF2 search for a saddle and its ends in our DFT code, with the learned potential PET-MAD choosing the steps, 2 runs (117 atoms): 793 to 1,451 s each on 16 vCPUs (AMD EPYC).", "rev-vdW-DF2 relaxation of a slab in our DFT code (96 atoms): 55 s on 16 vCPUs (AMD EPYC).", "rev-vdW-DF2 single point on a slab in our DFT code, with a search for lower electronic states, 3 runs (96 to 117 atoms): 29 to 1,195 s each on 16 vCPUs (AMD EPYC, Intel Xeon).", "r²SCAN+rVV10 single point on a slab in our DFT code, with a search for lower electronic states, 2 runs (96 to 117 atoms): 116 to 153 s each on 16 vCPUs (AMD EPYC).", "optB88-vdW single point on a slab in our DFT code, with a search for lower electronic states, 2 runs (96 to 117 atoms): 31 to 39 s each on 16 vCPUs (AMD EPYC).", "RPBE single point on a slab in our DFT code, with a search for lower electronic states, 2 runs (96 to 117 atoms): 21 to 67 s each on 16 vCPUs (AMD EPYC, Intel Xeon).", "searches for saddles and their ends with a learned potential, and not DFT (117 atoms): 8 s on one shared H100.", "rev-vdW-DF2 force constants of an adsorbate by finite differences in our DFT code, 4 runs (117 atoms): 613 to 1,748 s each on 16 vCPUs (AMD EPYC, Intel Xeon)."]}